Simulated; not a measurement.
{"formula": "MoBrCl3", "space_group": "P-1", "property": "orbital make-up of the electronic states", "method": {"name": "r²SCAN+U+rVV10 (U = 2.7 eV on Mo), with Löwdin's projections of the states", "program": "our DFT code", "known_error": "In our tests on eleven compounds of Cr to Ni, VASP's U, which acts on other orbitals than our DFT code's, gave the d states 1 to 9 points more of the valence edge, in one made the lowest empty state another band's, and moved the d states' centre up by up to 0.4 eV and the anion's p down by up to 0.6 in the five where those were compared, while another choice of orbitals often changes a share by 10 to 60% of itself."}, "notes": ["Our DFT code projects the states on free atoms' orbitals, made orthogonal by Löwdin's method, and our own script averages over energy, so counts and shares are approximate.", "A shell's centre is the mean energy of the middle 80% of its filled states, over all its element's atoms, and its marks are the means around their 10% and 90% points. Its count includes its share of the bonds, so a formally empty shell has one too.", "Energies are from the valence-band top, and states are counted down to −17 eV. A shell may have gaps between its marks, so its centre is a mean and needn't be a level. Weight in a distant band can pull a mark far out, and the centre too.", "The U lowers the filled states of the shell that it acts on and raises the empty ones, so these figures depend on its size.", "The shares of the highest filled and the lowest empty state are means over any states that are degenerate with them. Those within 0.3 eV can differ, since a flatter band nearby can outweigh that state.", "The rest of the states lies in shells that aren't named, such as most elements' outer s, or in no orbital, as between the atoms. Most metals' empty p shells aren't projected on, so their neighbours' counts and shares take in part of that weight.", "These states are calculated without spin–orbit coupling, which would split Br 4p.", "The remaining notes are on the crystal's structure and ground state.", "r²SCAN+U+rVV10 can choose the wrong magnetic order, or give one to a crystal that really has none.", "With a U, an order of the d orbitals can distort a crystal far more than it really does."], "caution": "The crystal's structure or ground state is in some doubt; see the notes after the results.", "structure": {"cell": {"a": 6.84, "b": 6.981, "c": 6.987, "alpha": 103.51, "beta": 115.74, "gamma": 108.01}, "sites": [["Mo", "2i", 0.2428, 0.0009, 0.2434], ["Br", "2i", 0.4777, 0.1884, 0.7016], ["Cl", "2i", 0.0188, 0.8197, 0.8053], ["Cl", "2i", 0.0362, 0.3, 0.7696], ["Cl", "2i", 0.4679, 0.7028, 0.739]], "relaxed_in": "r²SCAN+U+rVV10 (U = 2.7 eV on Mo)", "starting_structure": "a calculated one, made by putting other elements into a structure from the Materials Project or the Crystallography Open Database and relaxing it with the learned potential PET-OMat"}, "values": {"filled_shells": {"Mo 4d": {"electrons_per_atom": 4.5, "centre_eV": null, "lower_mark_eV": null, "upper_mark_eV": -1.1}, "Br 4p": {"electrons_per_atom": 5.2, "centre_eV": -2.51, "lower_mark_eV": -4.3, "upper_mark_eV": -0.8}, "Cl 3p": {"electrons_per_atom": 5.3, "centre_eV": -2.51, "lower_mark_eV": -4.5, "upper_mark_eV": -0.9}}, "shares_within_0.3_eV_of_the_valence_band_top_percent": {"Cl 3p": 61, "Mo 4d": 30, "Br 4p": 7, "the rest": 1}, "shares_within_0.3_eV_of_the_conduction_band_bottom_percent": {"Mo 4d": 59, "Cl 3p": 35, "Br 4p": 4, "the rest": 2}, "shares_of_the_highest_filled_state_percent": {"Cl 3p": 61, "Mo 4d": 29, "Br 4p": 9, "the rest": 1}, "shares_of_the_lowest_empty_state_percent": {"Mo 4d": 61, "Cl 3p": 35, "Br 4p": 3, "the rest": 2}}, "ground_state": {"method": "r²SCAN+U+rVV10", "program": "our DFT code", "energy_above_hull_meV_per_atom": 125, "magnetic_order": "antiferromagnetic"}, "notes_on_the_results": {"notes": ["Part of Mo 4d lies far down, among the s bands, which pull its lower mark down to −7.8 eV, and can pull its centre too, which comes out at −3.57 eV, so neither is given as a value.", "The remaining notes are on the crystal's structure and ground state.", "The crystal's relaxation began in space group C2/m with 10 atoms in the primitive cell, and didn't keep that symmetry.", "The electrons with a U may settle in several states, and this is the lowest that a search found in this cell.", "A U works against bonds between atoms of Mo or W, and favours moments in their place. In this crystal, atoms of Mo or W have moments, and their polyhedra share edges or faces. Not all such neighbours really bond. But if these do, their moments, their couplings and the gap may be false, and a form with shorter bonds may be more stable.", "The gap in r²SCAN+U+rVV10 may be too narrow, but a U on Mo or W can also open a gap in a crystal that is really a metal."]}, "run_times": {"this_property": ["Our DFT code, r²SCAN+U+rVV10 single point with density of states (20 atoms, 75 k-points, 360-point k-mesh for the density of states, spin-polarised): 3.0 min on 16 vCPUs (AMD EPYC)."]}}